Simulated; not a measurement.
{"formula": "ReRh2Pt2", "space_group": "I4/mmm", "property": "optical response and colour of a metal", "method": {"name": "r²SCAN", "program": "dft", "known_error": "In our tests on 21 metals, its reflectance near 633 nm missed the measured one by 4 percentage points in the median, but by 19 to 28 in copper, TiN and AuAl₂, and in an earlier test by 38 in VN."}, "notes": ["The spectrum is that of independent particles, without local fields or spin–orbit coupling. The free electrons' damping isn't calculated, but taken as 0.1 eV. The transitions between bands are smeared by 0.1 eV, and their lifetimes, which would smooth peaks and dips, are left out.", "A reflectance is a flat surface's at normal incidence, and the colour is that of its mirror reflection in daylight. They and ε are means over polarisations. The film is free-standing and has that mean ε, and the sunlight is AM1.5G. The sphere is far smaller than the wavelength, and a value for a range is a mean over photon energy.", "The lowest plasmon is taken as the first energy at which ε₁ rises through zero with an ε₂ under 2, or under 5 if that zero is sharp."], "values": {"unscreened_plasma_energy_of_free_electrons_eV": 7.27, "least_unscreened_plasma_energy_over_polarisations_eV": 4.46, "polarisation_of_plasmon_and_onset": "across c", "lowest_plasmon_eV": null, "interband_onset_eV": null, "reflectance_percent": {"450 nm": 70, "550 nm": 75, "633 nm": 74, "650 nm": 74}, "permittivity_at_633_nm": {"ε1": -21, "ε2": 36}, "interband_ε2": {"0.5 eV": 161, "0.75 eV": 106, "1 eV": 73, "1.25 eV": 50, "1.5 eV": 41, "2 eV": 35, "3 eV": 18, "5 eV": 6.6}, "plasmonic_quality_−ε1/ε2_at_633_nm": 0.59, "colour_CIELAB": {"L*": 89, "a*": 0, "b*": 3, "C*": 3}, "sunlight_absorbed_by_an_opaque_piece_percent": 23, "daylight_through_a_10_nm_film_percent": 11, "width_of_hyperbolic_range_eV": 0.0, "absorption_of_a_small_sphere_in_water_um2_per_um3": {"400 to 700 nm": 8.5, "700 to 1350 nm": 2.1}, "mean_interband_ε2_from_800_to_2500_nm": 79}, "structure": {"cell": {"a": 2.719, "c": 19.63}, "sites": [["Re", "2a", 0, 0, 0], ["Rh", "4e", 0, 0, 0.4062], ["Pt", "4e", 0, 0, 0.1975]], "relaxed_in": "r²SCAN", "starting_structure": "a calculated one from the Alexandria database"}, "ground_state": {"method": "r²SCAN", "program": "dft", "energy_above_hull_meV_per_atom": 18, "magnetic_order": "none"}, "notes_on_the_results": {"notes": ["The free electrons' plasma energy is 7.27 eV (8.3 across c and 4.5 along c). The plasmon is given for light polarised across c, where the crystal conducts best. That polarisation's ε₁ first rises through zero at 9.41 eV, but with an ε₂ of 3.2 that is too damped to count as a plasmon. With such a loss a zero counts only if its width is under a fifth of its energy, and this one's width is more than that energy. That polarisation has no plasmon up to 24 eV.", "For light polarised across c, the ε₂ of the transitions between bands is already over 1 at 0.3 eV, the lowest energy that is looked at, so no onset is given.", "At 633 nm, depending on the polarisation, it reflects 76% across c and 71% along c, a contrast of 5 points.", "The absorption of a small sphere of it in water has no strong, clear peak between 0.5 and 5 eV, but rises to 64 μm² per μm³ by 5 eV. The sphere's plasmon needs ε₁ near −3.5 and a small ε₂."]}, "run_times": {"this_property": ["r²SCAN single point with independent-particle optics (5 atoms, 1,024 k-points, 512-point k-mesh for the optics, 94 bands, k·p interpolation between the k-points): 84 s on 4 vCPUs (Intel Xeon)."]}}